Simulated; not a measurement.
{"material": "amorphous SiO₂/largely crystalline HfO₂ with an oxide layer of 50% Al and 50% Ca, at 3.6×10¹⁴ cations/cm²", "family": "thinner and thicker dipole layers between amorphous silica and largely crystalline hafnia", "design": {"dopant": "Al", "codopant": "Ca", "share": 50, "cations": 4}, "added_cations_1e14_per_cm2": {"Al": 1.81, "Ca": 1.81}, "method": "Learned potentials made this structure. NEP89 quenched the two films, and PET-MAD relaxed them, and then, with every mass set to 25 u, melted the middle of the stack at 5000 K, held it at 3200 K for 4.5 ps, cooled it to 1400 K in 9 ps and then to 100 K, and relaxed it. r²SCAN at 500 eV (PAW, Γ point, dipole correction) then relaxed it for up to 12 steps, towards 0.12 eV/Å. Atoms tagged 0 stayed where the potentials put them, and those tagged 2 moved as one body. The undoped stacks' and crystalline oxides' values were calculated beforehand in the DFT code, with the same PAW files. A threshold shift is the vacuum step of a blank, which is the same stack with a layer of HfO₂, less this stack's. The blank's layer has as many cations as this one. What HSE06 adds to the blank is taken from a blank with eight. No cell was tested for whether bonds still join the silica to the hafnia.", "check_against_measurements": "At this dose the method failed its check. With La, Al and Y, mean shifts from the blank were 0.165 V off, where predicting no shift gives 0.166, though the three came out in the measured order. From the stack with no layer, which wasn't the check's zero, they were 0.05 V off. The measured values were interpolated or scaled from other doses, and the other elements and quantities are unchecked at this one. Measured with Al alone, in other stacks: +40 mV for each 10¹⁴/cm² (Suarez-Segovia et al., IEEE Electron Device Letters), and +0.12 V for 0.56 nm of its oxide (Zheng et al., IEEE Transactions on Electron Devices, 2022). No measured shift was compared for Ca.", "limits": "There is no silicon channel, gate metal or fixed charge, and the layer was put at the interface by hand. The potentials have no explicit long-range electrostatics. PET-MAD's energies favour large dipoles more than r²SCAN's do, so it probably exaggerates differences between layers. The slab's free faces can set its gap. The melt's height is fixed by an assumed volume for each oxide, which the added thickness mostly repeats.", "note": "This is one small glass. Its step scatters from glass to glass by 0.6 to 1.2 V, depending on the layer, so only the mean of many is a prediction. A state's shares are as the DFT code divides it among the atoms, and another division would give other shares.", "zero_of_the_shifts": "The blank only adds HfO₂ to HfO₂, which should shift nothing, yet its vacuum step lies 0.21 ± 0.05 V from that of the stack with no layer, for an unknown cause. So the zero of these shifts is unsure by about that much, and those from the blank were mostly more negative than the measured ones.", "threshold_shift_of_all_cells_V": {"mean": -0.305, "standard_error": 0.076, "cells": 128, "mean_from_the_stack_with_no_layer": -0.091}, "r2SCAN": {"vacuum_step_hafnia_less_silica_eV": -1.566, "slab_gap_eV": 3.969, "highest_filled_state_shares": {"O": 0.96, "Si": 0.0, "Hf": 0.03, "Ca": 0.0, "Al": 0.0}, "lowest_empty_state_shares": {"O": 0.41, "Si": 0.0, "Hf": 0.58, "Ca": 0.0, "Al": 0.0}, "threshold_shift_V": 0.253, "largest_force_left_eV_per_angstrom": 0.064, "dopants": {"Al": {"effective_coordination_number": 4.33, "oxygen_bond_angstrom": 1.811, "share_of_its_oxygens_on_Si": 0.29, "share_of_its_oxygens_on_Hf": 0.71}, "Ca": {"effective_coordination_number": 5.18, "oxygen_bond_angstrom": 2.349, "share_of_its_oxygens_on_Si": 0.27, "share_of_its_oxygens_on_Hf": 0.91}}, "Si_O_Si_bridges": 45, "oxygens_on_one_Si": 6, "O_O_bonds": 0}, "structure_from_the_learned_potentials": {"cell_angstrom": [10.5, 10.5, 27.0], "elements": "O Si O Si O O O Si Si Si Si O O O O O O O Si O O O O O O O O Si Si O O O Si Si Si Si O O O O O Si O Si Si O O Si O O O Si Si Si O O Si O O O O O O O O O O Si Si O O Si O O O O Hf O Hf O Hf O O O O O O O Hf O O O O Hf O Hf Hf Hf Hf Hf O O O O O O O O Hf Hf O O O O O O O O Hf Hf O O Hf O Hf O O Hf O Hf O Hf O O Hf O Hf O Hf Hf O Hf O O O Ca O Ca O O O Al Al", "tags": "111000110111011110001100110111010010110011110001111000000001000001000001122112111111121221121221221122221211112111222112122222222112112122121122111111111", "positions_angstrom": [[6.515, 4.046, 11.907], [3.697, 1.704, 12.126], [6.64, 2.448, 9.762], [8.991, 2.382, 6.147], [5.299, 9.043, 7.046], [9.316, 6.219, 5.061], [3.038, 0.485, 13.01], [9.482, 1.726, 10.985], [4.609, 7.704, 7.629], [1.528, 6.957, 12.026], [6.636, 2.478, 11.384], [1.796, 10.132, 9.869], [9.418, 9.768, 7.409], [5.428, 6.401, 11.406], [7.196, 5.443, 9.715], [1.678, 6.928, 13.615], [4.15, 5.223, 9.481], [3.86, 3.095, 7.935], [1.38, 1.75, 6.506], [6.755, 5.609, 5.054], [10.248, 3.155, 10.726], [4.571, 7.739, 9.244], [10.026, 8.776, 5.06], [5.055, 3.831, 5.795], [2.76, 8.275, 15.883], [8.876, 1.128, 9.588], [8.08, 2.36, 7.501], [4.228, 6.6, 10.348], [0.393, 4.603, 10.212], [7.88, 6.294, 12.184], [10.437, 7.407, 7.259], [8.116, 1.966, 11.894], [5.292, 5.45, 5.727], [2.692, 6.386, 6.078], [2.644, 0.855, 9.252], [8.342, 5.941, 8.687], [2.931, 6.955, 11.195], [9.761, 5.405, 9.342], [0.071, 2.704, 6.42], [8.96, 0.892, 5.443], [1.767, 4.251, 9.39], [0.543, 9.614, 10.728], [0.73, 5.644, 11.44], [8.393, 6.577, 13.72], [9.948, 10.167, 5.91], [8.339, 5.241, 7.246], [8.464, 3.611, 5.228], [7.551, 1.53, 8.761], [8.838, 8.103, 13.872], [9.393, 5.322, 13.999], [3.012, 1.134, 15.682], [4.161, 2.634, 6.412], [5.199, 0.071, 7.561], [8.218, 5.172, 5.627], [0.951, 0.298, 5.908], [2.693, 2.35, 5.741], [10.4, 7.28, 5.628], [2.547, 5.174, 7.171], [3.906, 0.121, 8.54], [10.101, 8.809, 9.698], [8.208, 7.57, 8.528], [5.4, 6.366, 7.094], [3.919, 6.022, 5.044], [6.625, 0.3, 8.269], [1.715, 1.569, 8.07], [3.116, 1.744, 10.566], [4.995, 1.237, 6.435], [9.597, 8.398, 8.259], [3.162, 4.442, 8.499], [3.12, 7.67, 6.972], [1.366, 6.71, 5.226], [6.797, 5.56, 11.273], [5.428, 2.654, 18.334], [1.848, 9.712, 21.952], [1.849, 6.214, 21.956], [5.275, 8.084, 16.455], [1.386, 4.439, 17.434], [1.846, 2.711, 21.952], [4.011, 1.126, 17.732], [0.422, 6.153, 18.349], [9.912, 1.06, 17.592], [0.48, 9.614, 14.566], [8.205, 2.834, 14.964], [9.873, 4.439, 16.667], [5.369, 1.637, 11.965], [4.253, 4.464, 19.942], [5.404, 6.351, 18.298], [9.503, 4.469, 19.941], [2.999, 7.962, 21.528], [10.49, 7.716, 16.018], [8.163, 8.291, 16.619], [9.506, 7.962, 19.943], [10.382, 0.432, 11.472], [2.995, 0.962, 21.525], [6.774, 0.964, 20.139], [1.354, 0.869, 14.347], [0.413, 9.712, 20.423], [5.664, 6.213, 20.427], [3.702, 7.786, 17.628], [8.491, 4.315, 18.018], [9.5, 0.968, 19.94], [1.528, 4.464, 20.138], [9.539, 9.716, 21.891], [9.537, 2.716, 21.892], [4.511, 4.741, 15.667], [9.541, 6.214, 21.898], [8.613, 0.179, 16.011], [7.101, 6.358, 14.742], [9.721, 7.722, 17.847], [7.108, 1.59, 16.176], [6.778, 4.465, 20.136], [1.609, 4.077, 15.447], [8.214, 6.327, 18.178], [3.099, 3.113, 17.407], [4.249, 0.963, 19.942], [7.1, 6.213, 21.955], [4.29, 9.714, 21.9], [0.322, 1.655, 15.952], [3.491, 3.158, 15.081], [8.245, 0.964, 21.524], [10.468, 9.69, 18.224], [4.29, 6.211, 21.896], [8.249, 7.963, 21.526], [1.533, 7.963, 20.136], [2.996, 4.461, 21.526], [7.097, 2.716, 21.953], [6.78, 7.962, 20.138], [5.66, 2.715, 20.426], [7.099, 9.712, 21.953], [6.802, 6.82, 16.7], [5.6, 0.36, 16.853], [5.661, 9.712, 20.427], [0.407, 2.762, 18.363], [6.785, 4.599, 16.953], [0.41, 2.714, 20.423], [8.202, 2.233, 17.766], [8.247, 4.464, 21.526], [1.524, 0.963, 20.136], [10.07, 3.593, 14.739], [0.412, 6.214, 20.426], [3.454, 9.75, 18.054], [4.699, 4.49, 17.687], [4.255, 7.969, 19.945], [4.287, 2.713, 21.895], [2.947, 5.789, 17.692], [6.487, 4.204, 14.422], [0.914, 8.456, 11.771], [4.364, 9.758, 15.15], [0.417, 2.32, 13.449], [3.436, 3.019, 13.074], [5.466, 2.335, 15.164], [9.274, 9.043, 15.288], [1.334, 8.001, 14.938]]}, "structure_after_r2SCAN": {"cell_angstrom": [10.5, 10.5, 27.0], "elements": "O Si O Si O O O Si Si Si Si O O O O O O O Si O O O O O O O O Si Si O O O Si Si Si Si O O O O O Si O Si Si O O Si O O O Si Si Si O O Si O O O O O O O O O O Si Si O O Si O O O O Hf O Hf O Hf O O O O O O O Hf O O O O Hf O Hf Hf Hf Hf Hf O O O O O O O O Hf Hf O O O O O O O O Hf Hf O O Hf O Hf O O Hf O Hf O Hf O O Hf O Hf O Hf Hf O Hf O O O Ca O Ca O O O Al Al", "tags": "111000110111011110001100110111010010110011110001111000000001000001000001122112111111121221121221221122221211112111222112122222222112112122121122111111111", "positions_angstrom": [[6.584, 4.045, 11.869], [3.803, 1.654, 12.017], [6.704, 2.479, 9.727], [8.991, 2.382, 6.147], [5.299, 9.043, 7.046], [9.316, 6.219, 5.061], [3.205, 0.394, 12.871], [9.522, 1.699, 10.945], [4.609, 7.704, 7.629], [1.57, 6.923, 11.952], [6.708, 2.48, 11.341], [1.808, 10.119, 9.854], [9.418, 9.768, 7.409], [5.45, 6.382, 11.397], [7.16, 5.425, 9.655], [1.808, 6.868, 13.522], [4.177, 5.212, 9.457], [3.86, 3.095, 7.935], [1.38, 1.75, 6.506], [6.755, 5.609, 5.054], [10.257, 3.134, 10.66], [4.624, 7.739, 9.239], [10.026, 8.776, 5.06], [5.055, 3.831, 5.795], [2.968, 8.308, 15.679], [8.899, 1.084, 9.563], [8.08, 2.36, 7.501], [4.268, 6.585, 10.318], [0.395, 4.586, 10.177], [7.968, 6.316, 12.032], [10.437, 7.407, 7.259], [8.168, 1.95, 11.863], [5.292, 5.45, 5.727], [2.692, 6.386, 6.078], [2.642, 0.845, 9.232], [8.342, 5.941, 8.687], [2.943, 6.952, 11.093], [9.753, 5.402, 9.339], [0.071, 2.704, 6.42], [8.96, 0.892, 5.443], [1.77, 4.242, 9.368], [0.564, 9.586, 10.712], [0.754, 5.618, 11.397], [8.559, 6.604, 13.541], [9.948, 10.167, 5.91], [8.339, 5.241, 7.246], [8.464, 3.611, 5.228], [7.575, 1.512, 8.748], [9.001, 8.135, 13.68], [9.534, 5.328, 13.816], [3.24, 1.132, 15.506], [4.161, 2.634, 6.412], [5.199, 0.071, 7.561], [8.218, 5.172, 5.627], [0.951, 0.298, 5.908], [2.693, 2.35, 5.741], [10.4, 7.28, 5.628], [2.547, 5.174, 7.171], [3.906, 0.121, 8.54], [10.116, 8.784, 9.694], [8.208, 7.57, 8.528], [5.4, 6.366, 7.094], [3.919, 6.022, 5.044], [6.625, 0.3, 8.269], [1.715, 1.569, 8.07], [3.154, 1.75, 10.503], [4.995, 1.237, 6.435], [9.597, 8.398, 8.259], [3.162, 4.442, 8.499], [3.12, 7.67, 6.972], [1.366, 6.71, 5.226], [6.826, 5.556, 11.221], [5.737, 2.631, 18.065], [2.158, 9.699, 21.71], [2.159, 6.201, 21.715], [5.488, 8.095, 16.238], [1.641, 4.441, 17.234], [2.156, 2.698, 21.711], [4.253, 1.106, 17.494], [0.691, 6.17, 18.114], [10.159, 1.059, 17.39], [0.668, 9.641, 14.401], [8.443, 2.83, 14.831], [10.12, 4.443, 16.488], [5.462, 1.596, 11.875], [4.563, 4.451, 19.701], [5.665, 6.352, 18.08], [9.812, 4.457, 19.7], [3.309, 7.95, 21.286], [10.675, 7.712, 15.795], [8.376, 8.331, 16.444], [9.816, 7.949, 19.702], [10.404, 0.403, 11.446], [3.305, 0.949, 21.283], [7.084, 0.952, 19.898], [1.546, 0.891, 14.186], [0.723, 9.699, 20.181], [5.974, 6.201, 20.185], [3.93, 7.792, 17.404], [8.727, 4.334, 17.823], [9.809, 0.956, 19.698], [1.838, 4.451, 19.896], [9.849, 9.703, 21.649], [9.847, 2.704, 21.651], [4.744, 4.77, 15.455], [9.851, 6.201, 21.657], [8.833, 0.208, 15.848], [7.29, 6.398, 14.575], [9.954, 7.721, 17.63], [7.316, 1.625, 16.067], [7.088, 4.452, 19.895], [1.841, 4.078, 15.26], [8.458, 6.336, 17.976], [3.373, 3.124, 17.203], [4.559, 0.95, 19.701], [7.41, 6.2, 21.714], [4.6, 9.702, 21.659], [0.55, 1.697, 15.758], [3.72, 3.17, 14.925], [8.555, 0.951, 21.283], [10.733, 9.682, 17.985], [4.6, 6.198, 21.654], [8.559, 7.95, 21.285], [1.843, 7.95, 19.895], [3.305, 4.448, 21.285], [7.407, 2.703, 21.712], [7.09, 7.949, 19.897], [5.97, 2.702, 20.185], [7.409, 9.7, 21.712], [7.028, 6.86, 16.514], [5.835, 0.318, 16.624], [5.971, 9.7, 20.186], [0.719, 2.732, 18.137], [7.039, 4.615, 16.732], [0.72, 2.701, 20.182], [8.48, 2.257, 17.618], [8.557, 4.451, 21.284], [1.834, 0.95, 19.894], [10.287, 3.606, 14.563], [0.722, 6.202, 20.185], [3.671, 9.75, 17.844], [4.964, 4.495, 17.462], [4.565, 7.956, 19.704], [4.597, 2.7, 21.653], [3.208, 5.79, 17.478], [6.749, 4.224, 14.322], [0.95, 8.423, 11.741], [4.577, 9.764, 14.894], [0.601, 2.326, 13.264], [3.52, 2.957, 12.949], [5.686, 2.355, 15.013], [9.469, 9.068, 15.102], [1.531, 8.033, 14.766]]}, "run_times": ["melt and quench of 2 cells with the learned potential PET-MAD, 64 runs (153 atoms): 3,004 to 7,152 s each on 4 vCPUs (AMD EPYC).", "r²SCAN relaxation, 128 runs (153 atoms): 80 to 699 s each on 16 vCPUs (AMD EPYC, Intel Xeon).", "HSE06 single point, 4 runs (153 atoms): 375 to 753 s each on 16 vCPUs (AMD EPYC, Intel Xeon)."]}